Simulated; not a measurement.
{"material": "amorphous Si₈₈B₆Sr₆ oxide", "family": "silicate glasses and oxynitrides", "design": {"base": "Si", "second": "B", "second_percent": 6, "third": "Sr", "third_percent": 6, "fourth": null, "fourth_percent": 0, "nitrogen": 0}, "nominal_atomic_percent": {"B": 2.06, "O": 65.64, "Si": 30.24, "Sr": 2.06}, "method": "One cell of this glass, which learned potentials quenched from the melt and DFT then relaxed. One cell's values scatter about the glass's. Springs kept the hot anions from pairing. So fast a quench leaves more disorder than a real glass has, and the composition may really crystallise or unmix. VASP then calculated the cells in r²SCAN+rVV10 at one k-point, without spin. A cell counts as relaxed if no force is over 0.15 eV/Å. A learned potential proposes how the ions follow a strain or a field, and directions in which it slides are pinned. That can leave one cell's modulus a fifth too high. The moduli are Voigt's averages, an upper bound. Neighbours are counted within 1.32 times the cation's usual distance to its three nearest anions, and their means are over the cations. The mean bond length averages each kind of bond's median. The formation energy is from the elements' crystals and molecules, whose runs had their own cutoff and k-meshes, with no correction. The electrons' responses are plain r²SCAN's. The spectrum is of independent electrons on a finer mesh, with the empty bands raised by HSE06's shift. Tauc's line is fitted where α is 30,000 to 200,000 per cm, and no gap is given where it ends well below the cells' lowest transitions. The index is at 633 nm, from ε∞ in a finite field, with that spectrum's dispersion.", "check_against_measurements": {"summary": "Against measurements on dense films and bulk glasses of oxides and oxynitrides, this method's mean error, and its root-mean-square error in a change, were: density 1% low and 5% (45 cases); Young's modulus 18% low and 21% (29 cases); index 1% high and 3% (34 cases); dielectric constant κ 3% low and 37% (76 cases); Tauc gap 13% low and 23% (31 cases, and 1 with no value). Over amorphous materials of all sorts, they were 1% high and 2% for 50 bond lengths, and 1% high and 13% for 53 coordination numbers. No formation energy or thermal conductivity was compared.", "properties": {"density": {"bar": "met", "least_change_taken_as_resolved": "12%"}, "Young's modulus": {"bar": "missed, with an error in a change of 21% (23% among films), against a bar of 11% and 64% for predicting no change", "least_change_taken_as_resolved": "26%"}, "refractive index": {"bar": "missed, with an error in a change of 4.1% among films, against a bar of 3.5% and 19% for predicting no change", "least_change_taken_as_resolved": "7%"}, "dielectric constant κ": {"bar": "missed, with an error in a change of 37% (45% among films), against a bar of 15% and 90% for predicting no change", "least_change_taken_as_resolved": "57%"}, "Tauc gap": {"bar": "missed, with an error in a change of 23%, against a bar of 9% and 39% for predicting no change", "least_change_taken_as_resolved": "26%"}, "mean bond length": {"bar": "missed, with an error in a change of 2.7% among films, against a bar of 2% and 22% for predicting no change", "least_change_taken_as_resolved": "4%"}, "mean coordination number": {"bar": "missed, with an error in a change of 13% (15% among films), against a bar of 10% and 69% for predicting no change", "least_change_taken_as_resolved": "17%"}}}, "atoms_in_the_cell": {"B": 2, "O": 65, "Si": 30, "Sr": 2}, "density_g_per_cm3": 2.355, "youngs_modulus_gpa": 67.969, "mean_coordination": 4.147, "mean_bond_length_angstrom": 1.709, "formation_energy_ev_per_atom": -2.97, "bulk_modulus_gpa": 41.965, "shear_modulus_gpa": 27.628, "failures": [], "structure_from_the_learned_potential": {"cubic_cell_side_angstrom": 11.378, "positions_angstrom": {"B": [[6.893, 4.063, 0.003], [9.822, 10.875, 5.867]], "O": [[3.409, 7.927, 0.457], [5.719, 2.486, 5.731], [3.62, 4.44, 1.438], [7.771, 10.02, 3.168], [0.996, 8.696, 1.576], [0.135, 1.304, 0.919], [7.897, 1.9, 7.027], [3.234, 3.261, 5.593], [9.814, 9.66, 1.806], [5.143, 9.774, 3.173], [8.435, 2.633, 4.507], [3.001, 7.981, 3.053], [8.168, 6.314, 3.37], [5.191, 8.157, 9.846], [3.919, 0.413, 1.647], [9.994, 3.448, 6.364], [11.131, 9.224, 9.269], [5.963, 7.142, 4.607], [8.564, 3.143, 1.967], [0.752, 2.168, 9.854], [2.736, 10.425, 3.682], [5.569, 7.606, 7.209], [5.742, 5.677, 2.451], [6.631, 4.081, 7.575], [11.247, 6.432, 9.305], [4.181, 3.364, 9.755], [3.938, 10.22, 10.891], [0.896, 9.081, 6.794], [6.838, 3.696, 10.07], [4.058, 8.779, 5.34], [9.666, 10.094, 4.736], [10.782, 2.396, 3.203], [0.791, 11.347, 8.326], [1.256, 3.634, 0.704], [4.923, 3.441, 3.438], [8.945, 4.814, 8.749], [7.961, 4.894, 0.307], [5.987, 3.616, 0.903], [2.526, 5.234, 10.509], [10.366, 5.328, 4.399], [9.893, 0.86, 5.728], [9.183, 7.49, 8.932], [3.064, 1.137, 9.052], [11.154, 11.151, 3.149], [1.435, 2.211, 7.252], [2.603, 8.443, 9.324], [1.717, 6.189, 1.467], [10.047, 10.322, 7.087], [6.808, 6.213, 9.117], [6.171, 10.512, 0.975], [10.089, 5.258, 1.779], [2.477, 4.412, 7.993], [3.628, 6.303, 5.934], [10.39, 5.992, 6.888], [5.12, 1.101, 10.787], [10.202, 3.394, 11.254], [5.532, 1.696, 8.239], [10.385, 7.826, 0.054], [10.555, 7.475, 2.859], [1.839, 1.394, 2.934], [8.858, 0.718, 2.709], [0.96, 4.515, 5.934], [6.624, 8.01, 2.072], [4.086, 1.155, 4.229], [4.296, 5.924, 8.797]], "Si": [[2.072, 3.574, 6.653], [3.72, 8.687, 10.386], [2.315, 7.699, 1.584], [0.287, 1.176, 2.548], [1.509, 1.356, 8.642], [3.181, 0.518, 3.071], [9.868, 6.089, 8.418], [9.737, 6.082, 3.123], [10.76, 8.42, 1.502], [2.277, 4.874, 0.689], [10.522, 7.865, 9.828], [4.489, 1.791, 9.476], [0.09, 9.97, 7.847], [6.625, 6.807, 3.164], [3.42, 4.685, 9.287], [4.466, 2.631, 4.751], [9.049, 2.208, 5.947], [5.08, 4.28, 2.08], [4.814, 11.225, 0.399], [9.154, 2.22, 3.125], [3.822, 9.191, 3.816], [10.748, 4.774, 5.857], [6.505, 9.615, 2.303], [9.26, 4.17, 0.941], [0.256, 2.604, 11.332], [7.322, 4.714, 8.891], [6.406, 2.524, 7.171], [4.797, 7.333, 5.775], [5.481, 7.044, 8.722], [9.349, 10.594, 3.105]], "Sr": [[1.993, 7.037, 7.589], [0.673, 9.181, 4.417]]}}, "structure_relaxed_by_dft": {"cubic_cell_side_angstrom": 11.361, "positions_angstrom": {"B": [[6.873, 4.064, 11.35], [9.811, 10.848, 5.87]], "O": [[3.396, 7.903, 0.456], [5.732, 2.491, 5.701], [3.607, 4.474, 1.426], [7.749, 10.007, 3.184], [0.993, 8.699, 1.567], [0.12, 1.295, 0.915], [7.894, 1.902, 7.034], [3.244, 3.25, 5.585], [9.785, 9.649, 1.806], [5.127, 9.732, 3.165], [8.425, 2.648, 4.516], [2.981, 7.951, 3.05], [8.163, 6.304, 3.381], [5.187, 8.151, 9.848], [3.92, 0.422, 1.649], [10.003, 3.437, 6.361], [11.14, 9.197, 9.263], [5.954, 7.148, 4.599], [8.546, 3.153, 1.966], [0.747, 2.166, 9.83], [2.718, 10.401, 3.661], [5.536, 7.611, 7.204], [5.738, 5.66, 2.466], [6.631, 4.1, 7.534], [11.249, 6.403, 9.308], [4.16, 3.367, 9.773], [3.924, 10.206, 10.893], [0.9, 9.045, 6.775], [6.819, 3.699, 10.033], [4.02, 8.75, 5.336], [9.652, 10.072, 4.735], [10.762, 2.402, 3.204], [0.814, 11.318, 8.306], [1.251, 3.615, 0.706], [4.89, 3.404, 3.402], [8.944, 4.796, 8.733], [7.946, 4.895, 0.29], [5.966, 3.619, 0.889], [2.487, 5.241, 10.487], [10.367, 5.318, 4.387], [9.879, 0.851, 5.729], [9.186, 7.471, 8.912], [3.064, 1.141, 9.043], [11.133, 11.138, 3.151], [1.438, 2.209, 7.235], [2.6, 8.428, 9.31], [1.674, 6.184, 1.462], [10.043, 10.297, 7.091], [6.814, 6.221, 9.092], [6.168, 10.5, 0.976], [10.074, 5.261, 1.767], [2.482, 4.41, 7.978], [3.637, 6.255, 5.922], [10.4, 5.981, 6.878], [5.129, 1.101, 10.768], [10.18, 3.393, 11.226], [5.513, 1.731, 8.217], [10.362, 7.805, 0.057], [10.542, 7.474, 2.859], [1.836, 1.403, 2.93], [8.83, 0.722, 2.721], [0.977, 4.513, 5.913], [6.628, 7.993, 2.06], [4.078, 1.129, 4.242], [4.299, 5.916, 8.805]], "Si": [[2.082, 3.569, 6.639], [3.713, 8.677, 10.381], [2.296, 7.681, 1.58], [0.283, 1.181, 2.544], [1.511, 1.353, 8.626], [3.171, 0.517, 3.069], [9.874, 6.066, 8.408], [9.73, 6.075, 3.118], [10.739, 8.418, 1.499], [2.249, 4.871, 0.686], [10.519, 7.843, 9.818], [4.485, 1.802, 9.466], [0.106, 9.942, 7.84], [6.621, 6.796, 3.162], [3.405, 4.685, 9.287], [4.467, 2.614, 4.735], [9.045, 2.203, 5.949], [5.061, 4.276, 2.068], [4.812, 11.216, 0.401], [9.131, 2.228, 3.126], [3.801, 9.164, 3.809], [10.747, 4.762, 5.843], [6.497, 9.596, 2.301], [9.24, 4.171, 0.931], [0.245, 2.594, 11.308], [7.317, 4.717, 8.862], [6.404, 2.535, 7.146], [4.784, 7.314, 5.763], [5.475, 7.043, 8.717], [9.331, 10.583, 3.113]], "Sr": [[2.006, 7.025, 7.576], [0.663, 9.159, 4.41]]}}, "run_times": ["melt and quench on the learned potential PET-MAD-S 1.6 (with VASP's single points, to correct its pressure), 6 runs (99 atoms): 5,548 to 9,981 s each on 4 vCPUs (AMD EPYC).", "r²SCAN+rVV10 relaxation in VASP, 6 runs (99 atoms): 195 to 777 s each on 16 vCPUs (AMD EPYC).", "r²SCAN response to a field in VASP, 4 runs (99 atoms): 772 to 1,520 s each on 16 vCPUs (AMD EPYC, Intel Xeon).", "r²SCAN+rVV10 force constants in VASP, 4 runs (99 atoms): 392 to 786 s each on 16 vCPUs (AMD EPYC, Intel Xeon).", "r²SCAN+rVV10 elastic constants in VASP, 6 runs (99 atoms): 654 to 1,378 s each on 16 vCPUs (AMD EPYC, Intel Xeon).", "HSE06 levels in VASP, 4 runs (99 atoms): 118 to 239 s each on 16 vCPUs (AMD EPYC, Intel Xeon).", "r²SCAN optical spectrum in VASP, 4 runs (99 atoms): 479 to 695 s each on 16 vCPUs (AMD EPYC, Intel Xeon).", "r²SCAN response to a field in VASP (again, by damped steps, as the Born charges had missed their sum rule), 3 runs (99 atoms): 1,094 to 2,469 s each on 16 vCPUs (AMD EPYC, Intel Xeon)."]}